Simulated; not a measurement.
{"formula": "Lu3Al5O12", "space_group": "Ia-3d", "property": "lattice thermal conductivity", "of": {"temperature_K": 300}, "method": {"name": "the phonons' Boltzmann equation with three-phonon, four-phonon and isotope scattering, and wave-like tunnelling between branches, on forces from r²SCAN", "program": "The DFT code, phono3py 4.13 and FourPhonon 1.3, with our own scripts for the force constants", "known_error": "Our test against measurement left out runs that failed such a check."}, "notes": ["The crystal is taken as perfectly ordered, and any mixing of its elements on one kind of site, as in a solid solution, would usually lower the conductivity, and greatly if their masses differ widely.", "Wavevectors q are in the reciprocal axes of the conventional cell.", "The remaining notes are on the crystal's structure and ground state.", "The gap in r²SCAN is typically 20 to 30% too narrow, by our tests."], "caution": "Some of these results are doubtful; see the notes after them.", "structure": {"cell": {"a": 11.898}, "sites": [["Lu", "24c", 0.125, 0, 0.25], ["Al", "16a", 0, 0, 0], ["Al", "24d", 0.375, 0, 0.25], ["O", "96h", 0.0298, 0.0522, 0.6495]], "relaxed_in": "r²SCAN", "starting_structure": "a calculated one from the Materials Project"}, "values": {"conductivity_W_per_m_K": null}, "measured": ["The measured thermal conductivity of the lattice is 9.6 W/(m K), on a single crystal (quoted by Swanson, thesis, 2021).", "Defects scatter too, so a real sample's value tends to lie below a perfect crystal's."], "ground_state": {"method": "r²SCAN", "program": "dft", "energy_above_hull_meV_per_atom": 0, "magnetic_order": "none"}, "notes_on_the_results": {"notes": ["The conductivity isn't settled, since the mesh of phonons is too coarse for it.", "The solution itself came to 7.11 W/(m K), as a mean over directions. That and the figures below may be far off, and count as no values. The force constants were fitted to the forces in 18 randomly displaced supercells, with Born charges found by perturbation theory with r²SCAN.", "The heat capacity is 2.75 MJ/(m³ K). In displacements as large as classical thermal motion's, the cubic forces are 13% of the harmonic ones. The strongest bonds set that figure, which says little of a loosely held atom. Over all the modes, most of which carry little heat, the phonons' widths are on average 1.5% of their frequencies. Four-phonon collisions make 3% of the scattering of those that carry the heat.", "Half of the heat is carried by phonons below 54 cm⁻¹, and nine tenths below 148, in a spectrum that reaches 885. Half is carried by free paths of over 160 nm, in modes that hold 0.17% of the heat capacity. Half is carried by phonons that are faster than 3.7 km/s, and half by those that live longer than 31 ps. These medians follow whichever modes still carry the heat, so more scattering can raise them.", "By frequency, in steps of 50 cm⁻¹ from zero, the shares of the heat are 39, 47, 4, 1, 1, 2 and 1%, with 4% above 350. By branch, counted from the lowest at each wavevector, the first 6 carry 21, 39, 23, 1, 0 and 0%, and the other 234 together 14%.", "These are the 8 modes with the largest shares of the heat on this mesh of 125 wavevectors, each with its number of equivalent wavevectors, its frequency, speed and lifetime, and their joint share: branch 2 at q = (1/5, 1/5, 0), ×12, 33 cm⁻¹, 3.9 km/s, 99 ps, 21.6%; branch 3 at q = (1/5, 1/5, 0), ×12, 55 cm⁻¹, 6.5 km/s, 34 ps, 19.9%; branch 1 at q = (1/5, 1/5, 0), ×12, 32 cm⁻¹, 3.9 km/s, 40 ps, 8.4%; branch 2 at q = (2/5, 1/5, 1/5), ×24, 54 cm⁻¹, 3.4 km/s, 25 ps, 5.9%; branch 2 at q = (2/5, 0, 0), ×6, 45 cm⁻¹, 3.6 km/s, 59 ps, 4.5%; branch 1 at q = (2/5, 0, 0), ×6, 45 cm⁻¹, 3.6 km/s, 59 ps, 4.5%; branch 1 at q = (2/5, 1/5, 1/5), ×24, 53 cm⁻¹, 3.4 km/s, 17 ps, 3.9%; branch 2 at q = (3/5, 1/5, 0), ×24, 66 cm⁻¹, 2.8 km/s, 22 ps, 3.3%. The modes nearest Γ also stand for the longer waves that the mesh misses, so their shares, and those of the lowest frequencies, depend on the mesh.", "It would be 3% higher without four-phonon scattering, 7% higher with one isotope of each element, and the same by relaxation times. Tunnelling between modes gives 16% of it, or 1.1 W/(m K), which is left out of the shares of the heat above. Tunnelling isn't calculated again for any figure in grains, with one isotope or without four-phonon scattering. Our own correction for the longest sound waves, which phono3py's mesh samples poorly, gives 21% of the conductivity. In grains of 100 nm, whose walls scatter every phonon, it is 3.68 W/(m K), or 52% as much.", "A separate calculation of its harmonic spectrum, by frozen waves, found no imaginary mode at its own wavevectors."]}, "run_times": {"this_property": ["Drawing of randomly displaced supercells: 5 s on 4 vCPUs (AMD EPYC).", "r²SCAN single point, 22 runs: from 25 s (240 atoms, 2 k-points) to 3.0 min (400 atoms, 2 k-points) on 16 vCPUs, summing to 23 min.", "r²SCAN DFPT permittivity and Born charges with their ground state (80 atoms, 3×3×3 k-mesh, 3×3×3 k-mesh for the density and further k-points of its own for the field's response): 50 s on 16 vCPUs (AMD EPYC).", "phono3py and FourPhonon, phonon Boltzmann transport with three-phonon scattering and randomly sampled four-phonon processes, after a fit of force constants to given forces (80 atoms, 125 three-phonon q-points): 12 min on 32 vCPUs (AMD EPYC).", "Together these used 13 vCPU-hours."]}}